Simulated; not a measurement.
{"formula": "Ba2AgAu", "space_group": "Pmc2_1", "property": "Mössbauer parameters", "of": {"nucleus": "197Au"}, "method": {"name": "r²SCAN", "program": "dft", "known_error": "Those of linear gold(I) were 11 to 38% too small, and those of square-planar gold(III) up to 1.9 mm/s off, most of all where the measured one is near zero."}, "notes": ["Spin–orbit coupling is left out, which can move the gradients at and beside Au. In our tests it moved some heavy elements' by next to nothing, and Bi's in Bi₂Se₃ by over half.", "The line was fitted to shifts from −1.47 to +2.45 mm/s, so one outside that range may be further off."], "values": {"sites": {"Au": {"isomer_shift_mm_per_s": null, "quadrupole_splitting_mm_per_s": 1.52, "Vzz_1e21_V_per_m2": 13.5, "asymmetry": 0.6, "Vzz_axis": "at 88° to its shortest bond (to Ag)"}}}, "structure": {"cell": {"a": 4.946, "b": 6.533, "c": 8.59}, "sites": [["Ba", "2a", 0, 0.1124, 0], ["Ba", "2b", 0.5, 0.3784, 0.3652], ["Ag", "2a", 0, 0.3716, 0.6504], ["Au", "2b", 0.5, 0.1287, 0.7204]], "relaxed_in": "r²SCAN", "starting_structure": "a calculated one from the Open Quantum Materials Database"}, "ground_state": {"method": "r²SCAN", "program": "dft", "energy_above_hull_meV_per_atom": 0, "magnetic_order": "none"}, "notes_on_the_results": {"notes": ["The parameters are for atoms at rest. Velocities are for the γ ray of 77.3 keV. The splitting has the sign of eQVzz, for the ground level's tabulated quadrupole moment Q of +547 mb (Stone, IAEA, INDC(NDS)-0833, 2021).", "At Au the isomer shift comes out as +6.67 mm/s.", "By Löwdin's projections in the DFT code, Au's d orbitals hold 9.73 electrons, and dxy + dx²−y² − (dxz + dyz)/2 − dz² is 0.00, with z along the axis of Vzz. These counts move charge from anions to cations, so they compare only between sites with like neighbours, and to about 0.03 electron. A positive imbalance makes Vzz more positive, but uneven p orbitals, which aren't counted, often outweigh it.", "The isomer shift is against a source in Pt, from the density at the nucleus by a straight line that is fitted to the measured shifts of 12 sites. It misses those by nearly a fifth of their range, so the shift isn't given as a value."]}, "run_times": {"this_property": ["r²SCAN single point with electric field gradients (8 atoms, 1,386 k-points): 2.4 min on 4 vCPUs (Intel Xeon).", "r²SCAN single point with electric field gradients on a coarser k-mesh as a check (8 atoms, 672 k-points): 93 s on 4 vCPUs (Intel Xeon).", "r²SCAN single point (8 atoms, 300 k-points): 60 s on 4 vCPUs (AMD EPYC).", "Together these used 20 vCPU-minutes."]}}